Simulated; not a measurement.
{"formula": "Ni6Sn2B", "space_group": "Fm-3m", "property": "orbital make-up of the electronic states", "method": {"name": "r²SCAN, with Löwdin's projections of the states", "program": "our DFT code", "known_error": "In our tests on 61 crystals, our DFT code and VASP agreed within 0.05 eV on a centre and 1 point on a share nine times in ten, but another choice of orbitals often changes a share by 10 to 60% of itself, and typically moves a centre by 0.1 eV, or by 0.3 for an early metal's d and 0.7 for a metal's p."}, "notes": ["Our DFT code projects the states on free atoms' orbitals, made orthogonal by Löwdin's method, and our own script averages over energy, so counts and shares are approximate.", "A shell's centre is the mean energy of the middle 80% of its filled states, over all its element's atoms, and its marks are the means around their 10% and 90% points. Its count includes its share of the bonds, so a formally empty shell has one too.", "Energies are from the Fermi level, and states are counted down to −12 eV, or −17 for Sn 5s, Sn 5p and B 2p. A shell may have gaps between its marks, so its centre is a mean and needn't be a level. Weight in a distant band can pull a mark far out, and the centre too.", "Densities of states are of both spins, and are converged to about 5%, except beside narrow peaks and in dips. Those at the Fermi level are averaged over about 0.1 eV, so beside a steep edge they take in its tail.", "The rest of the states lies in shells that aren't named, such as most elements' outer s, or in no orbital, as between the atoms. Most metals' empty p shells aren't projected on, so their neighbours' counts and shares take in part of that weight.", "These states are calculated without spin–orbit coupling, which would split Sn 5p."], "caution": "The crystal's structure or ground state is in some doubt; see the notes after the results.", "values": {"filled_shells": {"Ni 3d": {"electrons_per_atom": 8.9, "centre_eV": -2.18, "lower_mark_eV": -4.1, "upper_mark_eV": -0.9}, "Sn 5s": {"electrons_per_atom": 1.4, "centre_eV": -8.69, "lower_mark_eV": -11.0, "upper_mark_eV": -4.4}, "Sn 5p": {"electrons_per_atom": 2.9, "centre_eV": -4.53, "lower_mark_eV": -7.8, "upper_mark_eV": -1.9}, "B 2p": {"electrons_per_atom": 2.7, "centre_eV": -4.97, "lower_mark_eV": -8.0, "upper_mark_eV": -2.5}}, "states_at_the_fermi_level_per_eV_per_atom": 0.6, "mean_states_per_eV_per_atom_in_ranges_from_the_fermi_level": {"−1.5 to 0 eV": 1.3, "−0.3 to 0 eV": 0.79, "0 to 0.3 eV": 0.49, "0 to 1.5 eV": 0.35}, "shares_at_the_fermi_level_percent": {"Ni 3d": 73, "Sn 5p": 15, "B 2p": 4, "Sn 5s": 2, "the rest": 7}, "states_at_the_fermi_level_per_eV_per_atom_of_its_element": {"Ni 3d": 0.66, "Sn 5s": 0.048, "Sn 5p": 0.39, "B 2p": 0.21}}, "structure": {"cell": {"a": 7.55}, "sites": [["Ni", "24e", 0.2569, 0, 0], ["Sn", "8c", 0.25, 0.25, 0.25], ["B", "4a", 0, 0, 0]], "relaxed_in": "r²SCAN", "starting_structure": "a calculated one from the Alexandria database"}, "ground_state": {"method": "r²SCAN", "program": "our DFT code", "energy_above_hull_meV_per_atom": 50, "magnetic_order": "none"}, "notes_on_the_results": {"notes": ["Within 1.5 eV of the Fermi level the density of states, per eV and atom and averaged over about 0.1 eV, is highest (4.00) at the lower end of that range. Within 1.5 eV of the Fermi level it is lowest (0.23) at −0.50 eV.", "The remaining notes are on the crystal's structure and ground state.", "Learned potentials relaxed some other structures of this formula and put them higher, and DFT didn't calculate them, so one may still be lower."]}, "run_times": {"this_property": ["Our DFT code, r²SCAN single point with density of states (9 atoms, 8×8×8 k-mesh, 15×15×15 k-mesh for the density of states): 26 s on 4 vCPUs (AMD EPYC)."]}}